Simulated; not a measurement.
{"property": "XPS core-level shifts at a defect", "host": "4H-SiC", "formula": "SiC", "space_group": "P6_3mc", "defect": "F on a site of C next to P on a site of C", "symbol": "F_C–P_C(0)", "charge": 0, "series": ["Core-level shifts of F in 4H-SiC", "Core-level shifts of P in 4H-SiC", "Core-level shifts of the host's atoms around a guest on a site of C next to P on a site of C in 4H-SiC"], "method": "Every value is calculated by DFT, and not measured, in the plane-wave PAW program VASP 6.6.1. The cell has 160 sites, on a lattice from r²SCAN in our DFT code, with one mean-value k-point, a cutoff of 410 eV and the PAW files C, F, P_GW and Si_GW. The start is the lowest state of this charge in an earlier search of many sites, shapes and spins, in r²SCAN and HSE06. Its relaxation is in the meta-GGA r²SCAN, as a closed shell. That state's bonds, charges and core levels are used to choose at most three atoms, within 5.5 Å of the defect. On that structure, r²SCAN, the screened hybrid HSE06 and the GGA PBEsol give each one's binding energy as the difference of two total energies (ΔSCF), without and with a whole core hole. Its electron leaves the cell, the valence electrons relax, and the atoms and the other core electrons are held. The hole has no spin, and there is no spin–orbit coupling. Such an energy holds a constant of the PAW file, so only its shift is given, from a reference in the same supercell. Our own code aligns each cell with the perfect one by its far atoms' core levels, and takes out the potential of a charged defect's images, as Kumagai and Oba's point charges (Phys. Rev. B 89, 195205) in the crystal's calculated static permittivity. Bader charges are from critic2, with the smooth valence density summed in the whole density's basins, so they can differ from all-electron ones. The warm-ups start from neutral atoms' density, which in a charged cell draws a harmless warning from VASP's mixer (BRMIX).", "definitions": "A positive shift is to a higher binding energy. It's that between two peaks of one sample, with one Fermi level, in the limit of few defects. A defect that moves the Fermi level also moves all the peaks together, which isn't counted. A charged defect's own potential is counted, with no screening by free carriers or by a nearby defect of the other sign. The initial-state part is from the Kohn–Sham core level in the ground state, and the screening part is the rest, which is negative where the electrons screen the hole better than at the reference. The final state is the one that an SCF with a closed shell reached, and there are no satellites, widths or intensities. Few atoms lie beside a dilute defect, so a shift doesn't show that its peak could be seen. A small v is a vacancy.", "lab_check": "This method missed its lab check, whose mark was a mean miss of 25%. On 36 shifts of a host's atom with one or two known bonds changed, r²SCAN's mean miss was 0.63 eV, or 56% of the measured shifts' mean size (59% in HSE06 and 52% in PBEsol). Of the 34 that were measured at 0.3 eV or more, it gave 33 the right sign and 1 almost no shift, but it gave the smaller shift of Si–H in silicon the wrong sign. All are lines of O, C, Si, Ge or As, so no metal's line was checked, and none was measured at a lone defect in a bulk crystal. They are of the same bond at a surface, at an interface or in a film, where its strain, screening and charge differ. Our shift was too large in 13 of the 14 where our defect was charged (mostly O–H), and too small in 15 of the 22 where it was neutral. On 6 shifts between two forms of a guest, mostly in heavily doped or implanted samples, r²SCAN's mean miss was 2.55 eV (89%), with every sign right. Most of that miss is from two shifts in SiO₂ between forms of opposite charge, which it made about 2.5 times too large.", "known_error": "In our tests in r²SCAN, a cell about twice as large moved 35 shifts at 16 charged defects by a mean 0.02 eV (1.5% of their mean size) and at most 0.08, and 12 shifts at 6 neutral ones by a mean 0.04 eV (6%) and at most 0.15, at a deep defect in silicon. A cutoff of 600 eV with harder PAW files for the light elements moved 20 shifts by a mean 0.01 eV (0.7%). Like atoms' core levels in the perfect cells differ by up to 0.04 eV, and mostly by under 0.01, so a shift of under 0.1 eV means little. Searching 61 defects again, with three times the random moves, found a lower state at 7 of their 183 stable charges (4%).", "notes": ["In our tests on a few gas molecules, the frozen core of this PAW file for P made P 2p shifts about 8% larger than all-electron ΔSCF's in PySCF.", "In our tests on a few gas molecules, the frozen core of this PAW file for Si made Si 2p shifts about 10% larger than all-electron ΔSCF's in PySCF with bonds to F or Cl, and about 20% with bonds to O."], "lines": [{"line": "F 1s", "atom": "F1", "which": "the defect's own F", "neighbours_in_r²SCAN": "1 Si at 1.60 Å", "Bader_charge_in_r²SCAN_e": -0.94, "against": "the line of F_C(+1) in the same crystal", "shift_eV": {"r²SCAN": -1.46, "HSE06": -1.48, "PBEsol": -1.33}, "agreement_between_methods": "The three methods agree on the sign. They span 0.15 eV, or 11% of their mean size.", "parts_in_r²SCAN_eV": {"initial_state": -1.55, "screening": 0.09}, "alignment_and_images_included_in_r²SCAN_eV": -0.28, "reference_sites_in_r²SCAN": [{"neighbours": "2 Si at 1.79 to 1.80 Å", "Bader_charge_e": -0.99}]}, {"line": "P 2p", "atom": "P2", "which": "the defect's own P", "neighbours_in_r²SCAN": "4 Si at 2.15 to 2.27 Å", "Bader_charge_in_r²SCAN_e": -1.96, "against": "the line of P_Si(+1) in the same crystal", "shift_eV": {"r²SCAN": -3.75, "HSE06": -3.8, "PBEsol": -3.51}, "agreement_between_methods": "The three methods agree on the sign. They span 0.29 eV, or 8% of their mean size.", "parts_in_r²SCAN_eV": {"initial_state": -3.5, "screening": -0.25}, "alignment_and_images_included_in_r²SCAN_eV": -0.28, "reference_sites_in_r²SCAN": [{"neighbours": "4 C at 1.82 Å", "Bader_charge_e": 2.33}]}, {"line": "Si 2p", "atom": "Si5", "which": "the Si whose bonds the defect changes most, or one of several such, which is on or near a site of its own, 2.2 Å from the nearest part of the defect", "neighbours_in_r²SCAN": "2 C at 1.88 to 2.06 Å, 1 F at 2.16 Å, 1 P at 2.27 Å and 1 Si at 2.38 Å", "Bader_charge_in_r²SCAN_e": 1.75, "against": "the line of Si on the same kind of site in the perfect crystal", "shift_eV": {"r²SCAN": -0.73, "HSE06": -0.64, "PBEsol": -0.62}, "shift_from_the_mean_line_of_all_its_sites_eV": {"r²SCAN": -0.71, "HSE06": -0.63, "PBEsol": -0.59}, "agreement_between_methods": "The three methods agree on the sign. They span 0.11 eV, or 17% of their mean size.", "parts_in_r²SCAN_eV": {"initial_state": -0.22, "screening": -0.51}, "alignment_and_images_included_in_r²SCAN_eV": 0.06, "reference_sites_in_r²SCAN": [{"share": 0.5, "neighbours": "4 C at 1.88 to 1.89 Å", "Bader_charge_e": 2.74, "shift_from_the_mean_eV": -0.02}, {"is_this_atom's": true, "share": 0.5, "neighbours": "4 C at 1.89 to 1.90 Å", "Bader_charge_e": 2.73, "shift_from_the_mean_eV": 0.02}]}], "structure_in_r²SCAN": {"shape": "One F lies 0.85 Å from a 4-fold site of C, with 1 Si at 1.60 Å. One P lies on a 4-fold site of C, with 4 Si at 2.15 to 2.27 Å. Those two atoms are 3.07 Å apart. Of the host's other atoms, these have drawn together: Si–Si from 3.08 to 2.38 Å. The site of C that holds F is of kind 2 of 2, which has 4 Si at 1.89 Å in the perfect crystal. The site of C that holds P is of kind 2 of 2, which has 4 Si at 1.89 Å in the perfect crystal.", "largest_force_eV_per_Å": 0.03, "triplet_above_the_closed_shell_at_this_structure_and_k_point_eV": 1.04, "nearest_and_most_shifted_atoms": {"columns": "atom, x, y and z (Å from the defect's middle), Bader charge (e), and initial-state shift (eV; C 1s, F 1s, P 2p and Si 2p) from its own site in the perfect crystal, or for one of the defect's own atoms from its reference", "rows": ["F1 0.692 1.301 -0.427 -0.94 -1.55", "P2 -0.691 -1.301 0.427 -1.96 -3.50", "Si3 0.718 1.225 -2.028 +2.87 +0.58", "Si4 -2.547 -0.463 1.118 +2.66 -0.08", "Si5 0.980 -0.016 1.257 +1.75 -0.22", "Si6 -0.818 -1.435 -1.722 +2.68 +0.12", "Si7 -0.800 -3.369 1.096 +2.64 +0.05", "Si8 -0.854 1.973 1.240 +1.85 -0.59", "Si9 2.345 1.927 1.207 +2.02 -0.39", "C10 0.709 3.040 -2.241 -2.76 -0.12", "C11 2.296 0.309 -2.214 -2.76 +0.00", "C12 -0.871 0.338 -2.270 -2.76 +0.04", "C13 2.265 -1.381 0.408 -2.65 -0.16", "C14 2.211 3.738 0.429 -2.66 +0.26", "C15 -0.812 3.782 0.435 -2.67 +0.17", "C16 -2.423 1.244 0.413 -2.72 +0.03", "C17 3.880 1.198 0.397 -2.75 -0.24", "C18 2.275 2.130 3.068 -2.74 -0.23", "C19 -0.890 2.146 3.103 -2.77 -0.33", "C20 0.721 1.221 -4.657 -2.74 +0.31"]}, "references": {"F_C(+1)": "One F lies 0.86 Å from a 4-fold site of C, with 2 Si at 1.79 to 1.80 Å. The site of C that holds F is of kind 2 of 2, which has 4 Si at 1.89 Å in the perfect crystal.", "P_Si(+1)": "One P lies on a 4-fold site of Si, with 4 C at 1.82 Å. The site of Si that holds P is of kind 1 of 2, which has 4 C at 1.88 to 1.89 Å in the perfect crystal."}, "primitive_cell_Å": ["3.0779 0.0000 0.0000", "-1.5390 2.6655 0.0000", "0.0000 0.0000 10.0772"], "supercell_matrix": [[0, 4, 0], [2, -1, -1], [-5, -2, 0]], "nearest_image_Å": 12.3}, "run_times": ["r²SCAN relaxation in VASP, with core levels and a triplet's single point, 3 runs (160 atoms): 224 to 1,058 s each on 16 vCPUs (AMD EPYC, Intel Xeon).", "r²SCAN relaxation of the perfect cell in VASP, with core levels and Bader charges (160 atoms): 369 s on 16 vCPUs (AMD EPYC).", "r²SCAN single point in VASP, and its Bader charges in critic2, 4 runs (160 atoms): 179 to 301 s each on 16 vCPUs (AMD EPYC).", "r²SCAN single points without a core hole and with each, in VASP, from a semilocal warm-up, 5 runs (160 atoms): 296 to 883 s each on 16 vCPUs (AMD EPYC).", "HSE06 single point without a core hole, in VASP, from a semilocal warm-up, 4 runs (160 atoms): 336 to 760 s each on 16 vCPUs (AMD EPYC, Intel Xeon).", "HSE06 single point with a core hole, in VASP, from a semilocal warm-up, 9 runs (160 atoms): 397 to 755 s each on 16 vCPUs (AMD EPYC).", "PBEsol single points without a core hole and with each, in VASP, from a semilocal warm-up, 5 runs (160 atoms): 174 to 365 s each on 16 vCPUs (AMD EPYC, Intel Xeon).", "PBEsol single point without a core hole, in VASP, from a semilocal warm-up (160 atoms): 72 s on 16 vCPUs (AMD EPYC)."]}